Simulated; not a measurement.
{"formula": "Th2NiB10", "space_group": "Pbam", "property": "surface energy and work function", "of": {"face": "(0 1 0)", "terminations": ["B, with Ni at 0.45 Å beneath it as cut", "2 B, with Th at 0.25 Å beneath it as cut"]}, "method": {"name": "r²SCAN on a slab", "program": "dft", "known_error": "In our r²SCAN tests, work functions were 0.2 eV too low on average and up to 0.7 (37 faces of 16 crystals), and five elements' mean surface energies within 21% of measurement; compounds' are untested."}, "notes": ["The slab has no spin, so any moment that Ni would take up at the face is left out.", "The surface stress is rough: in our test on one face of a metal, it went from 0.8 to 1.9 N/m with the mesh and the thickness.", "The cut breaks 33.9 Th–B (2.90 to 2.98 Å), 12.7 B–B (1.76 to 1.79 Å), 12.7 Ni–B (2.11 to 2.12 Å), 8.5 Th–Ni (3.11 Å) and 4.2 Th–Th (3.75 Å) bonds per nm², for the two new faces together.", "The slab's two sides differ, so its energy and stress are their means, and any pair of numbers is in the order of the terminations.", "The slab is bare and stoichiometric. A learned potential (PET-OMat) chose its cut and starting positions, from which r²SCAN relaxed it, with its middle held. A reconstruction may have been missed, and no other thickness was tried.", "The values leave out spin–orbit coupling."], "structure": {"cell": {"a": 5.641, "b": 11.2, "c": 4.178}, "sites": [["Th", "4g", 0.1938, 0.3639, 0], ["Ni", "2b", 0, 0, 0.5], ["B", "4h", 0.0351, 0.1882, 0.5], ["B", "4h", 0.1254, 0.5405, 0.5], ["B", "4h", 0.1534, 0.697, 0.5], ["B", "8i", 0.2005, 0.1135, 0.2001]], "relaxed_in": "r²SCAN", "starting_structure": "a measured one from the Crystallography Open Database", "slab": {"atoms": 26, "thickness_A": 11.2, "surface_cell": {"a": 4.18, "b": 5.64, "gamma": 90.0}}}, "values": {"mean_surface_energy_J_per_m2": 2.5, "work_function_eV": [5.28, 3.13], "mean_tensile_surface_stress_averaged_over_directions_N_per_m": 1.1, "outer_atoms_move_out_from_slab_middle_A": [{"B": -0.24}, {"B": -0.2}]}, "ground_state": {"method": "r²SCAN", "program": "dft", "energy_above_hull_meV_per_atom": 0, "magnetic_order": "none"}, "run_times": {"this_property": ["The learned potential PET-OMat, first guess at the structure, which DFT may not use (26 atoms): 13 s on 4 vCPUs (AMD EPYC).", "The learned potential PET-OMat, screening and relaxations of candidate slabs, 4 runs: from 56 s (at most 112 atoms, 1 face) to 5.5 min (at most 112 atoms, 12 faces) on 16 vCPUs, summing to 12 min.", "r²SCAN relaxation in a fixed cell, 4 runs (cell with vacuum): from 43 s (26 atoms, 63 k-points, 6 steps) to 4.1 min (104 atoms, 20 k-points, 6 steps) on 16 vCPUs (Intel Xeon), summing to 11 min.", "r²SCAN single point, 8 runs: from 40 s (26 atoms, 130 k-points, cell with vacuum) to 99 s (130 atoms, 30 k-points, cell with vacuum) on 16 vCPUs, summing to 8.0 min.", "Together these used 8.1 vCPU-hours.", "These runs were for 4 cuts of its faces together."]}}